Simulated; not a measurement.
{"formula": "KEuGeS4", "space_group": "P2_1", "property": "magnetic ground state among collinear orders", "method": {"name": "r²SCAN+rVV10", "program": "dft", "known_error": "On compounds whose moments are Eu's in our tests, it told rightly whether a magnet has a net moment or is an antiferromagnet in 40 of 65, gave a net moment to 25 of the 51 antiferromagnets, and gave moments to all 6 that have no magnetic order. Its competing phases and elements may have used one too. Put on one zero, their energies agreed within 0.13 meV per atom in nine of ten, but about one magnetic run in fifty ended in another state."}, "notes": ["The moments are spins alone, and a site's is that within a sphere whose radius is about 0.4 of its atom's shortest bond.", "A label such as S1 counts that element's sites, in the structure's order.", "The polarisation is averaged over about 0.1 eV.", "r²SCAN can make the volume of a compound of divalent Eu 5% too small. It also binds trivalent Eu too weakly, by about 0.6 eV for each Eu atom beyond its usual error, in our test against measurement."], "caution": "Some of these results are doubtful; see the notes after them.", "structure": {"cell": {"a": 6.617, "b": 6.665, "c": 8.521, "beta": 107.71}, "sites": [["K", "2a", 0.2358, 0, 0.4363], ["Eu", "2a", 0.2658, 0.9743, 0.9426], ["Ge", "2a", 0.2807, 0.5188, 0.1831], ["S", "2a", 0.0742, 0.5728, 0.9283], ["S", "2a", 0.0842, 0.5246, 0.3478], ["S", "2a", 0.4739, 0.2568, 0.7704], ["S", "2a", 0.4785, 0.2459, 0.212]], "relaxed_in": "r²SCAN+rVV10", "starting_structure": "a measured one from the Crystallography Open Database"}, "values": {"magnetic_order": "ferromagnetic", "kind_of_order_is_decided_in_this_method": false, "net_moment_μB_per_formula_unit": 6.0, "magnetisation_T": 0.39, "site_moments_μB": {"Eu": 6.35, "S1": -0.07, "S2": -0.06, "S3": -0.08, "S4": -0.08}, "spin_polarisation_at_fermi_level_percent": 95, "whole_band_gap_of_the_insulating_spin_eV": 3.11, "list_of_orders": [{"order": "parallel spins", "energy_meV_per_magnetic_atom": 0}, {"order": "spins opposed in none of the Eu–Eu pairs at 4.45 Å, none at 5.15 Å, none at 6.62 Å and all at 8.01 Å", "energy_meV_per_magnetic_atom": 1.3}, {"order": "spins opposed in half of the Eu–Eu pairs at 4.45 Å, half at 5.15 Å, none at 6.62 Å and half at 8.01 Å", "energy_meV_per_magnetic_atom": 4.8}, {"order": "spins opposed in none of the Eu–Eu pairs at 4.45 Å, all at 5.15 Å, all at 6.62 Å and none at 8.01 Å", "energy_meV_per_magnetic_atom": 5.0}, {"order": "spins opposed in all of the Eu–Eu pairs at 4.45 Å, none at 5.15 Å, all at 6.62 Å and all at 8.01 Å", "energy_meV_per_magnetic_atom": 8.3}]}, "ground_state": {"method": "r²SCAN+rVV10", "program": "dft", "energy_above_hull_meV_per_atom": 18}, "notes_on_the_results": {"notes": ["By their coarse meshes of k-points, the list's energies can be several meV off.", "Its Eu has a moment of about 6 μB, which marks it as trivalent, or nearly so. The real trivalent ion has no moment in its ground state, since its orbital moment, which is left out here, cancels its spin. r²SCAN+rVV10 also puts its one empty majority-spin 4f level at or just above the Fermi level, which closes any real gap or makes it far too narrow.", "The magnetic order is undecided, since the lowest states are too close to rank with confidence. One of them has opposed spins and no net moment, and the values are for another.", "This is the lowest state found from ten collinear starts. The list's distances and energies, per Eu, are from rougher runs with fewer k-points, on the structure relaxed from parallel spins. With the full k-points, and relaxed only where that promised a gain, the best other state lies 1.2 meV per Eu higher. The list leaves out further states, from +6.3 up.", "It is a half-metal, with its gap in the minority spin. r²SCAN puts europium's filled 4f states too high, which often closes a gap, and then makes its magnetic order and spin polarisation unreliable. In that functional the crystal's electrons nearly fill whole bands, so the real one may well be a semiconductor.", "r²SCAN+rVV10 can choose the wrong magnetic order in a metal."]}}